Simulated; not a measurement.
{"formula": "TlSr2SbO6", "space_group": "P2_1/c", "property": "Mössbauer parameters", "of": {"nucleus": "121Sb"}, "method": {"name": "r²SCAN", "program": "dft", "known_error": "In our tests its isomer shifts missed 16 measured ones by 0.5 mm/s on average, and its quadrupole couplings missed 83 measured ones of various elements, three of them Sb's, by 10% in the median."}, "notes": ["The parameters are for atoms at rest. Velocities are for the γ ray of 37.13 keV. The coupling is eQVzz, for the ground level's tabulated quadrupole moment Q of −543 mb (Stone, IAEA, INDC(NDS)-0833, 2021).", "The isomer shift is against InSb, from the density at the nucleus by a straight line that is fitted to the measured shifts of 16 sites. In our tests that line put InSb itself at +0.47 mm/s, and not at zero. How well it ranks similar crystals hasn't been tested.", "Spin–orbit coupling is left out, which can move the gradients at and beside Tl and Sb. In our tests it moved some heavy elements' by next to nothing, and Bi's in Bi₂Se₃ by over half.", "The remaining notes are on the crystal's structure and ground state.", "The gap in r²SCAN is typically 20 to 30% too narrow, by our tests."], "values": {"sites": {"Sb": {"isomer_shift_mm_per_s": 7.8, "quadrupole_coupling_mm_per_s": -0.44, "Vzz_1e21_V_per_m2": 1.0, "asymmetry": 0.4, "Vzz_axis": "at 43° to its shortest bond (to O)"}}}, "structure": {"cell": {"a": 5.797, "b": 5.889, "c": 10.044, "beta": 125.16}, "sites": [["Tl", "2a", 0, 0, 0], ["Sr", "4e", 0.2595, 0.0427, 0.7496], ["Sb", "2d", 0.5, 0, 0.5], ["O", "4e", 0.1797, 0.0289, 0.2659], ["O", "4e", 0.2652, 0.6925, 0.0423], ["O", "4e", 0.3599, 0.2246, 0.0485]], "relaxed_in": "r²SCAN", "starting_structure": "a calculated one from the Alexandria database"}, "ground_state": {"method": "r²SCAN", "program": "dft", "energy_above_hull_meV_per_atom": 0, "magnetic_order": "none"}, "notes_on_the_results": {"notes": ["By Löwdin's projections, Sb's valence shell holds 0.95 s and 1.78 p electrons, of which the p orbital along the axis of Vzz holds 0.59 electrons, and the two across it 0.59 each on average. These counts move charge from anions to cations, so they compare only between sites with like neighbours, and to about 0.03 electron. In our tests an imbalance of under 0.2 electron followed the gradient poorly. In a few test crystals an s electron was worth about −19 mm/s of shift, and a p electron +1."]}, "run_times": {"this_property": ["r²SCAN single point with electric field gradients (20 atoms, 150 k-points): 13 s on 16 vCPUs (Intel Xeon).", "r²SCAN single point (20 atoms, 150 k-points): 10 s on 16 vCPUs (Intel Xeon).", "Together these used 6.1 vCPU-minutes."]}}